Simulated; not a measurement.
{"formula": "NaLi2AsBr6", "space_group": "R3", "property": "spin–orbit splittings at the band edges", "method": {"name": "r²SCAN with spin–orbit coupling", "program": "dft", "known_error": "In our tests on 11 semiconductors with no atom heavier than tellurium, r²SCAN's split-off energies were typically 5% under the measured ones (in Carrier and Wei, arXiv:cond-mat/0403409), while its gaps are usually too narrow, and its spin splittings have had only one test against measurement (Sakano et al., arXiv:1205.3005)."}, "notes": ["The bands, and so the gap, were made self-consistent with spin–orbit coupling, with no atom moved.", "Coordinates of k are in the reciprocal axes of the conventional cell.", "The remaining notes are on the crystal's structure and ground state.", "The gap of a halide in r²SCAN+rVV10 is typically 25 to 35% too narrow, by our tests."], "values": {"r²SCAN_gap_without_the_coupling_eV": 3.33, "r²SCAN_gap_with_the_coupling_eV": 3.18, "valence_top_at": "near k = (0.31, −0.23, 0.22)", "conduction_bottom_at": "near k = (0.32, −0.17, 0.19)", "valence_spin_splitting_meV": 100, "conduction_spin_splitting_meV": 77}, "structure": {"cell": {"a": 6.84, "c": 18.891}, "sites": [["Na", "3a", 0, 0, 0], ["Li", "3a", 0, 0, 0.1847], ["Li", "3a", 0, 0, 0.7046], ["As", "3a", 0, 0, 0.5142], ["Br", "9b", 0.0043, 0.342, 0.7694], ["Br", "9b", 0.0461, 0.6982, 0.2643]], "relaxed_in": "r²SCAN+rVV10", "starting_structure": "a calculated one from the Alexandria database"}, "ground_state": {"method": "r²SCAN+rVV10", "program": "dft", "energy_above_hull_meV_per_atom": 43, "magnetic_order": "none"}, "notes_on_the_results": {"notes": ["Without the coupling, neither edge is a threefold level that lies clear of the other bands, so no split-off energy is given.", "Spins at the valence edge: the band's two branches lie 101 meV apart. The edge is a valley away from the k-points at which time reversal makes them meet, so it has no linear coefficient. Of such points the band comes nearest to the edge at the zone-boundary point k = (0, 0.5, 1), 132 meV lower, near which its branches part by 2αk, with α of 0.31 eV Å roughly along [3 3 1], 0.13 roughly along [1 3 −1], and next to nothing at right angles to both.", "Spins at the conduction edge: the band's two branches lie 77 meV apart. The edge is a valley away from the k-points at which time reversal makes them meet, so it has no linear coefficient. Of such points the band comes nearest to the edge at Γ, 24 meV higher, near which its branches part by 2αk, with α of 0.19 eV Å across [0 0 1] and 0.09 along it."]}, "run_times": {"this_property": ["r²SCAN single point, 2 runs (10 atoms): 5 s (50 k-points) and 14 s (196 k-points) on 4 vCPUs (Intel Xeon).", "r²SCAN single point with band energies, 4 runs (10 atoms, 50 k-points): from 10 s (bands at 30 k-points) to 21 s (bands at 38 k-points) on 4 vCPUs (Intel Xeon), summing to 53 s.", "r²SCAN+SOC single point with band energies (10 atoms, 50 k-points, with a search for the band edges over many further k-points): 32 s on 16 vCPUs (Intel Xeon).", "Together these used 13 vCPU-minutes."]}}